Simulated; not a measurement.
{"formula": "Rb3Mn2Br2Cl5", "space_group": "I4/mmm", "property": "band gap", "method": {"name": "HSE06, without phonons or spin–orbit coupling", "program": "dft"}, "notes": ["Whether the gap is direct is judged in the zone of the magnetic cell, which is twice as large as the crystal's primitive cell and folds its bands.", "Excitations within a partly filled d shell can absorb light far below this gap.", "The remaining notes are on the crystal's structure and ground state.", "r²SCAN+U+rVV10 can choose the wrong magnetic order, or give one to a crystal that really has none."], "values": {"band_gap_eV": 5.22, "gap_type": "indirect", "least_direct_gap_eV": 5.41, "sizes_of_the_largest_moments_within_atomic_spheres_μB": {"Mn": 4.46}}, "structure": {"cell": {"a": 5.044, "c": 26.771}, "sites": [["Rb", "2a", 0, 0, 0], ["Rb", "4e", 0, 0, 0.1779], ["Mn", "4e", 0, 0, 0.4046], ["Br", "4e", 0, 0, 0.3052], ["Cl", "2b", 0, 0, 0.5], ["Cl", "8g", 0, 0.5, 0.0921]], "relaxed_in": "r²SCAN+U+rVV10 (U = 1.7 eV on Mn)", "starting_structure": "a calculated one from the Alexandria database"}, "ground_state": {"method": "r²SCAN+U+rVV10", "program": "dft", "energy_above_hull_meV_per_atom": 0, "band_gap_eV": 4.55, "magnetic_order": "antiferromagnetic"}, "notes_on_the_results": {"on_the_method": {"known_error": "We have no test on such salts of divalent manganese, and in our tests on ten ionic halides without moments, to which it gave 4 to 6 eV, HSE06 was 1.1 to 2.6 eV narrower than the measured band gap."}}, "run_times": {"this_property": ["HSE06 single point with band energies (24 atoms, 15 k-points, bands at 8 k-points, spin-polarised): 89 s on 32 vCPUs (Intel Xeon)."]}}